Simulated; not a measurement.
{"formula": "LaNiAs2", "space_group": "P4/nmm", "property": "optical response and colour of a metal", "method": {"name": "r²SCAN", "program": "dft", "known_error": "In our tests on 21 metals, its reflectance near 633 nm missed the measured one by 4 percentage points in the median, but by 19 to 28 in copper, TiN and AuAl₂, and in an earlier test by 38 in VN."}, "notes": ["The spectrum is that of independent particles, without local fields or spin–orbit coupling. The free electrons' damping isn't calculated, but taken as 0.1 eV. The transitions between bands are smeared by 0.1 eV, and their lifetimes, which would smooth peaks and dips, are left out.", "A reflectance is a flat surface's at normal incidence, and the colour is that of its mirror reflection in daylight. They and ε are means over polarisations. The film is free-standing and has that mean ε, and the sunlight is AM1.5G. The sphere is far smaller than the wavelength, and a value for a range is a mean over photon energy.", "r²SCAN misplaces the f levels of La, so the transitions from or to them are unreliable.", "The lowest plasmon is taken as the first energy at which ε₁ rises through zero with an ε₂ under 2, or under 5 if that zero is sharp. The strongest peak of energy loss can lie far higher. Over 8 eV ε₁ often grazes zero, so the plasmon can be many eV wide, and another zero could have counted. Its energy hasn't been tested against measurement."], "caution": "The crystal's structure or ground state is in some doubt; see the notes after the results.", "values": {"unscreened_plasma_energy_of_free_electrons_eV": 3.9, "least_unscreened_plasma_energy_over_polarisations_eV": 1.84, "polarisation_of_plasmon_and_onset": "across c", "lowest_plasmon_eV": 15.03, "interband_onset_eV": null, "reflectance_percent": {"450 nm": 43, "550 nm": 48, "633 nm": 51, "650 nm": 52}, "permittivity_at_633_nm": {"ε1": -2.6, "ε2": 12}, "interband_ε2": {"0.5 eV": 96, "0.75 eV": 50, "1 eV": 21, "1.25 eV": 9.9, "1.5 eV": 9.0, "2 eV": 12, "3 eV": 7.7, "5 eV": 6.9}, "plasmonic_quality_−ε1/ε2_at_633_nm": 0.21, "colour_CIELAB": {"L*": 75, "a*": -3, "b*": 5, "C*": 5}, "sunlight_absorbed_by_an_opaque_piece_percent": 43, "daylight_through_a_10_nm_film_percent": 36, "width_of_hyperbolic_range_eV": 0.0, "absorption_of_a_small_sphere_in_water_um2_per_um3": {"400 to 700 nm": 21, "700 to 1350 nm": 6.1}, "mean_interband_ε2_from_800_to_2500_nm": 31}, "structure": {"origin_choice": 2, "cell": {"a": 4.015, "c": 10.151}, "sites": [["La", "2c", 0.25, 0.25, 0.2591], ["Ni", "2a", 0.75, 0.25, 0], ["As", "2b", 0.75, 0.25, 0.5], ["As", "2c", 0.25, 0.25, 0.877]], "relaxed_in": "r²SCAN", "starting_structure": "a calculated one from the Alexandria database"}, "ground_state": {"method": "r²SCAN", "program": "dft", "energy_above_hull_meV_per_atom": 71, "magnetic_order": "none"}, "notes_on_the_results": {"notes": ["The free electrons' plasma energy is 3.90 eV (4.6 across c and 1.8 along c). The plasmon is given for light polarised across c, where the crystal conducts best. That polarisation's ε₁ first rises through zero at 3.45 eV, but with an ε₂ of 7.0 that is too damped to count as a plasmon. The lowest zero that is sharp, or has little loss, is the plasmon at 15.03 eV.", "Up to 8 eV, the mean ε₂ of the transitions between bands has local peaks of 15 at 1.8 eV, 11 at 4.0 eV and 9.0 at 5.4 eV. For light polarised across c, the ε₂ of the transitions between bands is already over 1 at 0.3 eV, the lowest energy that is looked at, so no onset is given. A clear window, in which it stays under 1 just above the plasmon, is looked for only where the plasmon lies under 5 eV.", "At 633 nm, by axis, ε is −6.3 + 14i across c and 4.8 + 9.0i along c. Depending on the polarisation, it reflects 59% across c and 34% along c, a contrast of 24 points by the unrounded values.", "Between 0.5 and 5 eV, a small sphere of it in water absorbs with its most prominent peak at 4.72 eV, where its cross-section for each volume is 60 μm² per μm³ and ε is −0.68 + 5.6i for the polarisation that absorbs most. The sphere's plasmon needs ε₁ near −3.5 and a small ε₂.", "From 0.79 eV to 3.44 eV, ε₁ is negative for one polarisation and positive for another, and that is the widest of several such stretches. But to count as hyperbolic it has to be larger in size than ε₂ in both, and no such range is 0.05 eV wide. Within that stretch it comes nearest at 1.44 eV, where ε is −15 + 8.8i across c and 9.8 + 10i along c.", "The remaining notes are on the crystal's structure and ground state.", "Another structure of this formula, one from Alexandria in space group I-4m2, lies 28 meV per atom below the crystal."]}, "run_times": {"this_property": ["r²SCAN single point with independent-particle optics (8 atoms, 384 k-points, 192-point k-mesh for the optics, 142 bands, k·p interpolation between the k-points): 70 s on 4 vCPUs (Intel Xeon)."]}}